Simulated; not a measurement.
{"formula": "La2Zn3GaAl4", "space_group": "P-4m2", "property": "electric field gradients and quadrupole couplings", "method": {"name": "r²SCAN", "program": "dft", "known_error": "In our tests on 74 crystals, 83 quadrupole couplings of various elements lay typically 10% from the measured ones, and within 25% four times in five, though small ones can be far off."}, "notes": ["The gradients are for atoms at rest. Vzz is the tensor's principal value of largest size. A coupling is the size of eQVzz/h, for the isotope's tabulated quadrupole moment Q (Stone, IAEA, INDC(NDS)-0833, 2021). A site's number counts its element's sites in the structure's order."], "caution": "Some of these results are doubtful; see the notes after them.", "structure": {"cell": {"a": 4.311, "c": 10.739}, "sites": [["La", "2g", 0, 0.5, 0.2467], ["Zn", "1a", 0, 0, 0], ["Zn", "2g", 0, 0.5, 0.6349], ["Ga", "1b", 0.5, 0.5, 0], ["Al", "1c", 0.5, 0.5, 0.5], ["Al", "1d", 0, 0, 0.5], ["Al", "2g", 0, 0.5, 0.8666]], "relaxed_in": "r²SCAN", "starting_structure": "a calculated one from the Alexandria database"}, "values": {"sites": {"La": {"Vzz_1e21_V_per_m2": 5.08, "asymmetry": 0.53, "isotope": "139La", "quadrupole_coupling_size_MHz": 25.3, "highest_NQR_line_MHz": 5.26}, "Zn1": {"Vzz_1e21_V_per_m2": -5.34, "asymmetry": 0.0, "isotope": "67Zn", "quadrupole_coupling_size_MHz": 15.8, "highest_NQR_line_MHz": 4.73}, "Zn2": {"Vzz_1e21_V_per_m2": null}, "Ga": {"Vzz_1e21_V_per_m2": -5.77, "asymmetry": 0.0, "isotope": "69Ga", "quadrupole_coupling_size_MHz": 23.8, "highest_NQR_line_MHz": 11.9}, "Al1": {"Vzz_1e21_V_per_m2": -1.74, "asymmetry": 0.0, "Vzz_axis": "along c", "isotope": "27Al", "quadrupole_coupling_size_MHz": 6.17, "highest_NQR_line_MHz": 1.85}, "Al2": {"Vzz_1e21_V_per_m2": -1.99, "asymmetry": 0.0, "Vzz_axis": "along c", "isotope": "27Al", "quadrupole_coupling_size_MHz": 7.07, "highest_NQR_line_MHz": 2.12}, "Al3": {"Vzz_1e21_V_per_m2": 0.53, "asymmetry": 0.04, "Vzz_axis": "at right angles to c", "isotope": "27Al", "quadrupole_coupling_size_MHz": 1.88, "highest_NQR_line_MHz": 0.564}}}, "ground_state": {"method": "r²SCAN", "program": "dft", "energy_above_hull_meV_per_atom": 12, "magnetic_order": "none"}, "notes_on_the_results": {"notes": ["In 10²¹ V/m², Vzz comes out as +0.04 (asymmetry 0.55) at Zn2. That isn't given as a value, since it changes much with the k-points.", "By Löwdin's projections, Al1's p orbital along the axis of Vzz holds 1.00 electrons, and the two across it 0.82 each on average; Al2's p orbital along the axis of Vzz holds 1.01 electrons, and the two across it 0.81 each on average; Al3's p orbital along the axis of Vzz holds 0.73 electrons, and the two across it 0.92 each on average. These counts move charge from anions to cations, so they compare only between sites with like neighbours, and to about 0.03 electron. In our tests an imbalance of under 0.2 electron followed the gradient poorly.", "At La, Zn1 and Ga, a coarser mesh of k-points may change the gradient by up to a quarter, or by 0.04 × 10²¹ V/m² where it is small."]}, "run_times": {"this_property": ["r²SCAN single point with electric field gradients, 2 runs (10 atoms): 11 s (968 k-points) and 24 s (1,960 k-points) on 16 vCPUs (AMD EPYC).", "r²SCAN single point (10 atoms, 432 k-points): 28 s on 4 vCPUs (AMD EPYC).", "Together these used 11 vCPU-minutes."]}}